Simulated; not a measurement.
{"fragment": "AlH(CH3)F", "formula": "AlCH4F", "face": "IrAl(110)", "about": "Part of a network of reactions for the thermal atomic layer deposition of IrAl on itself. The slab was cut from the crystal at rev-vdW-DF2's lattice (a = 3.006 Å), and is 6.5 Å thick, with its lowest 50% of atoms held and Al and Ir outermost. In rev-vdW-DF2 it had the lowest surface energy, by only 1 to 3%, of 8 endings of 5 low-index faces that aren't polar, each in its smallest cell, at chemical potentials midway between those of the film's equilibria with its two neighbouring solids. In rev-vdW-DF2's tests of this slab with Cl, CO and an adatom, a finer k-mesh than the energies' moved an energy of adsorption by up to 0.04 eV (2.2%), a wider cell (where the site was the same) by 0.02 eV (1.0%), and more held layers by 0.08 eV (4.1%), where the percentages are of those energies' mean size.", "method": "Plane-wave PAW DFT. rev-vdW-DF2 made the structures and vibrations, from starts that learned potentials proposed, and r²SCAN+rVV10, optB88-vdW and RPBE are single points on those structures. optB88-vdW is close kin to rev-vdW-DF2, so their agreement shows little, and RPBE has no dispersion, so it binds large fragments too weakly. A star marks what is adsorbed. Each fragment is alone in its cell on a clean face, where a film that grows is crowded and rough. Energies are electronic, with no zero-point energy unless they say so. The slab is Al32Ir32, with its lowest 32 atoms held, in a cell of 1.02 nm² by 25 Å, with a dipole correction. Its k-mesh is 2×2 shifted for structures and 3×3 for energies, which are extrapolated from a Gaussian smearing of 0.2 eV. Each energy had a search for lower electronic states. rev-vdW-DF2's also tested for a magnet, and the other methods have spin only where it found one. Free molecules and solids were relaxed in rev-vdW-DF2 too, in cells and meshes of their own, and each method has one cutoff for them and the slab. Atoms count as bonded within 1.22 times the sum of their covalent radii plus 0.1 Å, and hollows of different stacking aren't told apart. Wavenumbers are with the slab held still, so by the reduced mass the stretch of a bond to one of its atoms is too low, by up to about half where that atom is much the lighter.", "search": "The learned potential PET-MAD relaxed 112 starts, which were made by docking it at random sites. It then tried 64 changes to the lowest. Another learned potential relaxed 144 more starts. DFT relaxed 7 of the proposed structures.", "known_errors": ["Against 9 binding energies of H, O and small molecules on Ru, Rh and Ir, derived from measurements, the mean absolute error was 0.33 eV (29% of the mean size) in rev-vdW-DF2, 0.49 (43%) in r²SCAN+rVV10, 0.33 (29%) in optB88-vdW and 0.29 (25%) in RPBE. In rev-vdW-DF2, all of them were too strong. RPBE's error is mostly that of NH₃ and two alkanes, which it binds too weakly or not at all. In rev-vdW-DF2, 7 differences between them of over 0.2 eV (0.61 on average) were 25% off, and 100% had the right sign. So rev-vdW-DF2 missed our pass mark (0.2 eV and 25%, with differences under 50% off and 85% right in sign). Trends between faces are barely tested. No measured case had a halogen, a precursor or a large ligand, or was on Mo or a compound.", "In all 26 whole reactions that were checked against tabulated enthalpies (of metal halides, carbonyls and RuO₄), all four methods put the way from the gaseous precursor to the film too far uphill, by a mean 1.6 to 1.9 eV a molecule (47% to 57% of the mean size). Their spread doesn't show this error, and how it's shared among the steps is unknown.", "A random 75 early fragments were searched again, about three times as hard and from another seed. In rev-vdW-DF2 that found a state over 0.1 eV lower (3% of a mean formation energy) in 6 of them, by at most 0.8 eV. The larger ones among them had had about 50 to 65 starts on PET-MAD, where later ones have 112."], "first_starts_that_became_something_else_on_PET-MAD": {"Al(CH3)F* + H*": 83, "AlF* + CH3* + H*": 1}, "adsorption_energy_eV": {"reaction": "AlH(CH3)F(g) → AlH(CH3)F*", "rev-vdW-DF2": -3.16, "r²SCAN+rVV10": -3.62, "optB88-vdW": -3.09, "RPBE": -2.51, "range": "1.11 eV, 36% of their mean size (0.53 eV without RPBE)", "signs": "agree"}, "formation_energy_eV": {"reaction": "Al(solid) + CH4(g) + HF(g) → AlH(CH3)F* + 0.5 H2(g)", "rev-vdW-DF2": -3.44, "r²SCAN+rVV10": -3.79, "optB88-vdW": -3.61, "RPBE": -2.71, "range": "1.08 eV, 32% of their mean size (0.35 eV without RPBE)", "signs": "agree"}, "desorption": {"about": "Whole, by detailed balance with an ideal gas, assuming that every collision sticks with no barrier, on 15 sites a nm². It may react sooner. The adsorbate's atoms vibrate harmonically on a rigid slab, with imaginary modes and those under 50 cm⁻¹ raised to that, which understates the entropy of what is loosely bound.", "°C": [200, 300, 400], "rev-vdW-DF2_zero_point_change_on_adsorbing_eV": 0.04, "free_energy_of_adsorption_at_10_Pa_eV": {"rev-vdW-DF2": [-1.8, -1.53, -1.26], "r²SCAN+rVV10": [-2.26, -1.99, -1.72], "optB88-vdW": [-1.73, -1.46, -1.2], "RPBE": [-1.15, -0.88, -0.61]}, "log10_rate_constant_per_s": {"rev-vdW-DF2": [-15.1, -9.5, -5.5], "r²SCAN+rVV10": [-20.0, -13.5, -8.9], "optB88-vdW": [-14.4, -8.9, -5.0], "RPBE": [-8.2, -3.8, -0.6], "range": [11.8, 9.7, 8.3], "range_without_RPBE": [5.6, 4.6, 3.9]}}, "in_rev-vdW-DF2": {"bonded": "Al to 2 Al and 2 Ir; F to 1 Al; H to 1 Ir", "bonds_to_the_slab_Å": {"Al1–Ir(s)": [2.48, 2.65], "Al1–Al(s)": [2.75, 3.07], "F6–Al(s)": [1.91], "H7–Ir(s)": [1.64]}, "own_bonds_Å": {"Al1–C2": 1.95, "C2–H3": 1.1, "C2–H4": 1.1, "C2–H5": 1.1, "Al1–F6": 1.83}, "bader_charge_e": 0.32, "bader_charges_e": {"Al1": 2.21, "C2": -0.73, "H3": 0.01, "H4": 0.01, "H5": 0.01, "F6": -0.95, "H7": -0.23}, "work_function_eV": {"clean": 5.22, "with_it": 5.07}, "d_band_centre_of_the_bonded_atoms_when_clean_eV": -1.69, "largest_move_of_a_slab_atom_Å": 0.23, "wavenumbers_cm-1": "74 86 93 142 171 190 247 287 324 491 638 658 665 687 1179 1395 1399 1954 2932 3010 3012", "poses_and_their_eV_above_it_on_the_structures_mesh": [["Al to 2 Al and 2 Ir; F to 1 Al; H to 1 Ir", 0.0], ["Al to 2 Al and 2 Ir; C to 1 Ir; F to 1 Al", 1.16], ["Al to 2 Al and 1 Ir; F to 1 Al; H to 1 Al", 1.2], ["Al to 2 Al and 2 Ir; C to 1 Ir; H to 1 Al", 1.3]], "structure_Å": "Al1 0.00 0.00 1.92; C2 0.70 -0.53 3.66; H3 1.64 -1.09 3.56; H4 -0.02 -1.18 4.19; H5 0.89 0.35 4.30; F6 -1.39 1.18 2.07; H7 1.20 1.65 1.52; Al(s) 2.00 -1.19 -0.08; Al(s) -1.63 1.38 0.19; Ir(s) 1.13 1.32 -0.08; Ir(s) -0.64 -1.15 -0.18"}, "notes_on_the_results": {"doubts": ["It is 1.16 eV higher in rev-vdW-DF2 in the lowest pose found with no bond past the usual limit."]}, "run_times": ["a search for a fragment's poses with the learned potential PET-MAD (71 atoms): 293 s on 16 vCPUs (AMD EPYC).", "relaxations with a learned potential, and not DFT (71 atoms): 38 s on one shared H100.", "rev-vdW-DF2 relaxation of a slab, 8 runs (64 to 71 atoms): 18 to 97 s each on 16 vCPUs (AMD EPYC).", "rev-vdW-DF2 single point on a slab, with a search for lower electronic states, 3 runs (64 to 71 atoms): 13 to 384 s each on 16 vCPUs (AMD EPYC).", "r²SCAN+rVV10 single point on a slab, with a search for lower electronic states, 2 runs (64 to 71 atoms): 79 to 164 s each on 16 vCPUs (AMD EPYC, Intel Xeon).", "optB88-vdW single point on a slab, with a search for lower electronic states, 2 runs (64 to 71 atoms): 30 to 49 s each on 16 vCPUs (AMD EPYC, Intel Xeon).", "RPBE single point on a slab, with a search for lower electronic states, 2 runs (64 to 71 atoms): 19 to 41 s each on 16 vCPUs (AMD EPYC).", "rev-vdW-DF2 force constants of an adsorbate by finite differences in the DFT code, 2 runs (71 atoms): 158 to 300 s each on 16 vCPUs (AMD EPYC)."]}